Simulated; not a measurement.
{"formula": "MnCoAl2", "space_group": "P4/mmm", "property": "magnetic moments under pressure", "method": {"name": "r²SCAN, from cells of slightly less and more volume with the shape and atoms relaxed, at 0 K", "program": "dft", "known_error": "In our tests of r²SCAN on three strongly magnetic metals, the net moment's fall with pressure was within 12% of the measured one in two of them, but three times too small in YFe₂, and in 29 crystals whose d ln m/d ln V was 1 or more, another meta-GGA found no magnetic order in half, and typically differed by a factor of two in the rest."}, "notes": ["The remaining notes are on the crystal's structure and ground state.", "r²SCAN puts the magnetic metals Cr, Fe and Co too low in energy beside many of their compounds, so one that has been made can seem unstable, most of all where that element is among its competing phases.", "r²SCAN can give a metal moments that are too large, or that the real one lacks, and can choose the wrong order."], "caution": "The crystal's structure or ground state is in some doubt; see the notes after the results.", "values": {"log_moment_slope_with_log_volume": 1.63, "hydrostatic_bulk_modulus_GPa": 128}, "structure": {"cell": {"a": 4.021, "c": 3.092}, "sites": [["Mn", "1a", 0, 0, 0], ["Co", "1c", 0.5, 0.5, 0], ["Al", "2e", 0, 0.5, 0.5]], "relaxed_in": "r²SCAN", "starting_structure": "a calculated one from the Alexandria database"}, "ground_state": {"method": "r²SCAN", "program": "dft", "energy_above_hull_meV_per_atom": 58, "magnetic_order": "ferrimagnetic"}, "notes_on_the_results": {"notes": ["With 2% less and more volume (steps of 0.02 in ln V), and the shape and atoms relaxed, in the same magnetic order, the pressure changes by +2.68 and −2.45 GPa, which is a bulk modulus of 128 GPa. Each 1% of volume changes a by 0.28% and c by 0.44%.", "The integral of the spin density's size, which is 1.08 μB per atom, changes by −3.29% when squeezed and by +3.24% when stretched, so d ln m/d ln V is 1.63. The net moment changes by −0.021 and +0.018 μB per formula unit.", "The remaining notes are on the crystal's structure and ground state.", "Another structure of this formula, one from the Materials Project in space group P4/mmm too but with its atoms arranged differently, lies 37 meV per atom below the crystal."]}, "run_times": {"this_property": ["r²SCAN relaxation in a fixed cell, 5 runs (4 atoms, 4,032 k-points, spin-polarised, 1 step): 11 to 13 s each on 16 vCPUs (AMD EPYC), summing to 60 s."]}}